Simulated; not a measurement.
{"formula": "Zr3NbZn2", "space_group": "P4/mmm", "property": "relaxed structure and formation energy", "method": {"name": "r²SCAN", "program": "dft", "known_error": "On alloys and other crystals with few anions or none in our tests, it missed measured formation enthalpies by 0.05 eV per atom and volumes by 1.5% on average. Its competing phases and elements may have used any of our builds. Put on one zero, their energies agreed within 0.13 meV per atom in nine of ten, but about one magnetic run in fifty ended in another state."}, "notes": ["A learned potential took the relaxation's first steps, and DFT finished it. No distortion of lower symmetry was looked for, except any that an order of spins or orbitals brings, so the crystal may be unstable against one.", "The hull is built from a list of measured and predicted phases of these elements, in the same method. Most of those were relaxed by a learned potential and then loosely by DFT, which in a few left the potential's cell as it was.", "In our tests the cohesive energies of 22 transition metals missed by 0.4 eV per atom on average, and a compound carries its elements' errors in proportion.", "The states at the Fermi level are averaged over about 0.1 eV.", "A label such as Zr1 counts that element's sites, in the structure's order.", "The formation energy is relative to ω-Zr (lower in r²SCAN than its usual form), bcc Nb and hcp Zn.", "Our list of phases has no other structure of this formula, so none was compared."], "values": {"formation_energy_eV_per_atom": -0.171, "energy_above_hull_meV_per_atom": 44, "cohesive_energy_eV_per_atom": 4.58, "band_gap_eV": 0.0, "states_at_fermi_level_per_eV_per_atom": 0.88, "unenhanced_sommerfeld_coefficient_mJ_per_K2_per_mol_of_atoms": 2.08, "density_g_per_cm3": 7.2, "volume_Å3_per_atom": 19.12, "magnetic_order": "none", "dimensions_of_bonding": 3, "is_polar": false, "nearest_neighbours_Å": {"Zr–Zn": 2.91, "Zr–Nb": 2.93}, "neighbours": {"Zr1": "8 Zn at 2.91 Å and 6 Zr (2 at 3.27 and 4 at 3.41 Å)", "Zr2": "4 Zn at 2.91 Å, 4 Nb at 2.93 Å and 6 Zr (1 at 3.27, 1 at 3.35 and 4 at 3.41 Å)", "Nb": "8 Zr at 2.93 Å, 2 Zn at 3.30 Å and 4 Nb at 3.41 Å", "Zn": "8 Zr at 2.91 Å, 1 Zn at 3.28 Å and 1 Nb at 3.30 Å"}, "lowest_mixture_of_other_formulas": [{"formula": "ZrZn", "space_group": "Pm-3m", "share_of_atoms": 0.667, "formation_energy_eV_per_atom": -0.322, "structure_is_from": "the Materials Project"}, {"formula": "Nb", "share_of_atoms": 0.167}, {"formula": "Zr", "share_of_atoms": 0.167}], "energy_above_that_mixture_meV_per_atom": 44}, "structure": {"cell": {"a": 3.407, "c": 9.883}, "sites": [["Zr", "1a", 0, 0, 0], ["Zr", "2g", 0, 0, 0.3307], ["Nb", "1d", 0.5, 0.5, 0.5], ["Zn", "2h", 0.5, 0.5, 0.1658]], "relaxed_in": "r²SCAN", "before_relaxation": {"source": "a calculated one from the Alexandria database", "space_group": "P4/mmm", "cell": {"a": 3.431, "c": 9.888}, "sites": [["Zr", "1a", 0, 0, 0], ["Zr", "2g", 0, 0, 0.3311], ["Nb", "1d", 0.5, 0.5, 0.5], ["Zn", "2h", 0.5, 0.5, 0.1658]]}}, "notes_on_the_results": {"notes": ["No lower state came from starting with parallel or opposed spins. The first, coarse run had moments, which died in the relaxation."]}, "run_times": {"relaxation_and_ground_state": ["The learned potential PET-MAD, first guess at the structure, which DFT may not use (6 atoms): 21 s on 4 vCPUs (AMD EPYC).", "r²SCAN single point, 11 runs: from 6 s (6 atoms, 288 k-points, light settings) to 30 s (12 atoms, 144 k-points, spin-polarised, light settings) on 4 vCPUs (AMD EPYC), summing to 2.4 min.", "r²SCAN relaxation, 2 runs (6 atoms, 324 k-points, spin-polarised, 6 steps): 12 to 13 s each on 16 vCPUs (AMD EPYC).", "r²SCAN single point with band energies (6 atoms, 384 k-points, bands at 196 k-points): 11 s on 4 vCPUs (AMD EPYC).", "Together these used 19 vCPU-minutes."]}}